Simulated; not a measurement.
{"formula": "Nd2Ni2Cd", "space_group": "P4/mbm", "property": "plasma frequency and Fermi velocity", "method": {"name": "r²SCAN", "program": "Our DFT code and BoltzTraP2 26.3.1", "known_error": "In our tests on 28 metals, its plasma frequencies missed the measured ones by 13% in the median and were mostly too high, most of all in the magnets Fe and FeSn, at 1.7 and 2.6 times the measured."}, "notes": ["BoltzTraP2 interpolated the bands from 255 irreducible k-points. The sums over the Fermi surface are at 300 K, without spin–orbit coupling. The plasma frequency is Drude's, unscreened. All electrons are taken to have one mean free path λ, which isn't calculated. Correlations that make electrons heavier are left out.", "The remaining notes are on the crystal's structure and ground state.", "A real form can lie above another if it is made at high pressure or temperature. DFT can also misrank two forms, as r²SCAN puts rutile above anatase, and hcp Co above bcc.", "Nd is calculated as trivalent, with its 4f electrons held in the core, so their moment and levels are left out. Its PAW file is pslibrary's, regenerated with an added f projector that was set by agreement with VASP."], "structure": {"cell": {"a": 7.492, "c": 3.805}, "sites": [["Nd", "4g", 0.1785, 0.6785, 0], ["Ni", "4h", 0.3856, 0.8856, 0.5], ["Cd", "2b", 0, 0, 0.5]], "relaxed_in": "r²SCAN", "starting_structure": "a measured one from the Crystallography Open Database"}, "values": {"plasma_frequency_eV": 3.43, "rms_fermi_velocity_1e5_m_per_s": 3.93, "resistivity_times_mean_free_path_1e-16_ohm_m2": 17.5, "lowest_plasma_frequency_eV": 3.25, "highest_plasma_frequency_eV": 3.75, "resistivity_times_mean_free_path_along_best_axis_1e-16_ohm_m2": 13.8, "resistivity_times_mean_free_path_along_worst_axis_1e-16_ohm_m2": 20.2}, "ground_state": {"method": "r²SCAN", "program": "our DFT code", "energy_above_hull_meV_per_atom": 21, "magnetic_order_without_4f_moments": "none"}, "notes_on_the_results": {"notes": ["The plasma frequency is 3.25 eV in the ab plane and 3.75 along c, with a root mean square of 3.43. On their own k-mesh, these sums have 0.62 states per eV and atom at the Fermi level.", "The resistivity times λ is 20.2 × 10⁻¹⁶ Ω m² in the ab plane and 13.8 along c, with a harmonic mean of 17.5.", "The remaining notes are on the crystal's structure and ground state.", "The crystal lies 21 meV per atom above another structure of this formula, one built by analogy with a form of La₂Ni₂Cd, in space group Cmmm."]}, "run_times": {"this_property": ["Our DFT code, r²SCAN single point with band energies (10 atoms, 216 k-points, bands at 48 k-points): 27 s on 4 vCPUs (AMD EPYC).", "Our DFT code, r²SCAN single point with band energies, 4 runs (10 atoms, 216 k-points): from 16 s (bands at 110 k-points) to 25 s (bands at 320 k-points) on 16 vCPUs (AMD EPYC), summing to 78 s.", "BoltzTraP2, band interpolation and Boltzmann transport, 3 runs (10 atoms): from 4 s (10 bands, 48 irreducible k-points) to 4 s (9 bands, 255 irreducible k-points) on 4 vCPUs (AMD EPYC), summing to 12 s.", "Together these used 23 vCPU-minutes."]}}